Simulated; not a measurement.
{"formula": "RbBePaSe4", "space_group": "P2_1/m", "property": "electric field gradients and quadrupole couplings", "method": {"name": "r²SCAN+rVV10", "program": "dft", "known_error": "In our tests on 74 crystals, 83 quadrupole couplings of various elements lay typically 10% from the measured ones, and within 25% four times in five, though small ones can be far off."}, "notes": ["The gradients are for atoms at rest. Vzz is the tensor's principal value of largest size. A coupling is the size of eQVzz/h, for the isotope's tabulated quadrupole moment Q (Stone, IAEA, INDC(NDS)-0833, 2021). A site's number counts its element's sites in the structure's order.", "Spin–orbit coupling is left out, which can move the gradients at and beside Pa. In our tests it moved some heavy elements' by next to nothing, and Bi's in Bi₂Se₃ by over half.", "The remaining notes are on the crystal's structure and ground state.", "Few compounds of Pa have been made, so a missing competing phase is likelier than usual.", "With spin–orbit coupling a gap in r²SCAN+rVV10 is usually too narrow, so it needn't be nearer the real one than the gap without."], "caution": "Some of these results are doubtful; see the notes after them.", "values": {"sites": {"Rb": {"Vzz_1e21_V_per_m2": 2.57, "asymmetry": 0.62, "Vzz_axis": "along a", "isotope": "87Rb", "quadrupole_coupling_size_MHz": 8.29, "highest_NQR_line_MHz": 4.4}, "Be": {"Vzz_1e21_V_per_m2": 0.101, "asymmetry": 0.86, "isotope": "9Be", "quadrupole_coupling_size_MHz": 0.13, "highest_NQR_line_MHz": 0.072}, "Pa": {"Vzz_1e21_V_per_m2": null}, "Se1": {"Vzz_1e21_V_per_m2": -7.3, "asymmetry": 0.53}, "Se2": {"Vzz_1e21_V_per_m2": 8.84, "asymmetry": 0.04}, "Se3": {"Vzz_1e21_V_per_m2": 4.08, "asymmetry": 0.7}}}, "structure": {"cell": {"a": 6.362, "b": 6.681, "c": 9.235, "beta": 109.89}, "sites": [["Rb", "2e", 0.1938, 0.25, 0.4474], ["Be", "2e", 0.1196, 0.25, 0.8358], ["Pa", "2e", 0.6819, 0.25, 0.9425], ["Se", "2e", 0.139, 0.25, 0.0788], ["Se", "2e", 0.7731, 0.25, 0.673], ["Se", "4f", 0.318, 0.5077, 0.7968]], "relaxed_in": "r²SCAN+rVV10", "starting_structure": "a calculated one from the Alexandria database"}, "ground_state": {"method": "r²SCAN+rVV10", "program": "dft", "energy_above_hull_meV_per_atom": 29, "magnetic_order": "none"}, "notes_on_the_results": {"notes": ["In 10²¹ V/m², Vzz comes out as +39.6 (asymmetry 0.89) at Pa. That isn't given as a value, since the f shell may be partly filled, and this calculation can't be relied on for which of its orbitals are filled.", "Where the asymmetry is near 1, Vzz's sign and axis say little.", "The remaining notes are on the crystal's structure and ground state.", "At its size, the gap in r²SCAN+rVV10 is typically 20 to 40% too narrow, by our tests, and can be under half the real one."]}, "run_times": {"this_property": ["r²SCAN+rVV10 single point with electric field gradients (14 atoms, 120 k-points): 21 s on 16 vCPUs (Intel Xeon)."]}}